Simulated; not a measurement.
{"formula": "PbNiAtO6", "space_group": "P312", "property": "relaxed structure and formation energy", "method": {"name": "r²SCAN+U (U = 2.4 eV on Ni)", "program": "dft", "known_error": "On oxides and halides with a U in our tests, it missed measured formation enthalpies by 0.03 eV per atom and volumes by 1% on average."}, "notes": ["DFT took every step of the relaxation. No distortion of lower symmetry was looked for, except any that an order of spins or orbitals brings, so the crystal may be unstable against one.", "The values with spin–orbit coupling rest on a further run, with no atom moved and the spins started along c. All the others leave it out. In our tests on four compounds of Pb, formation energies lay 0.12 eV per atom below measured enthalpies on average without the coupling, and 0.03 below with it.", "The hull is built from a list of measured and predicted phases of these elements, in the same method. Most of those were relaxed by a learned potential and then loosely by DFT, which in a few left the potential's cell as it was.", "The energies of the metals with a U, and of O₂, F₂ and Cl₂, each have a shift that is fitted to measured formation enthalpies.", "The states at the Fermi level are averaged over about 0.1 eV.", "Our list of phases has no other structure of this formula, so none was compared.", "Nearly all the compounds of At from which the hull is built are copies of like elements' compounds, so a missing competing phase is likelier than usual.", "Spin–orbit coupling, left out unless a result names it, is strong in At. In our r²SCAN tests it raised four astatides' formation energies by 0.2 eV per At atom, lowered KAtF₄'s by as much, and narrowed the astatides' gaps by up to 0.9 eV.", "Astatine has no stable isotope, so this crystal is radioactive.", "r²SCAN+U can choose the wrong magnetic order, or give one to a crystal that really has none."], "caution": "Some of these results are doubtful; see the notes after them.", "structure": {"cell": {"a": 5.303, "c": 4.705}, "sites": [["Pb", "1a", 0, 0, 0], ["Ni", "1d", "1/3", "2/3", 0.5], ["At", "1f", "2/3", "1/3", 0.5], ["O", "6l", 0.3456, -0.0047, 0.7386]], "relaxed_in": "r²SCAN+U (U = 2.4 eV on Ni)", "before_relaxation": {"source": "a guess, made by putting other elements into another crystal's structure, with its cell estimated from like compounds, by learned potentials and a fit to DFT's volumes", "space_group": "P312", "cell": {"a": 5.19, "c": 5.291}, "sites": [["Pb", "1a", 0, 0, 0], ["Ni", "1d", "1/3", "2/3", 0.5], ["At", "1f", "2/3", "1/3", 0.5], ["O", "6l", 0.3792, 0.004, 0.6996]]}}, "values": {"formation_energy_eV_per_atom": -0.735, "energy_above_hull_meV_per_atom": 93, "band_gap_eV": 0.0, "states_at_fermi_level_per_eV_per_atom": 0.13, "unenhanced_sommerfeld_coefficient_mJ_per_K2_per_mol_of_atoms": 0.31, "density_g_per_cm3": 8.29, "volume_Å3_per_atom": 12.73, "magnetic_order": "antiferromagnetic", "kind_of_order_is_decided_in_this_method": true, "net_moment_μB_per_formula_unit": 0.0, "formation_energy_with_spin_orbit_eV_per_atom": -0.626, "band_gap_with_spin_orbit_eV": 0.0, "states_at_fermi_level_with_spin_orbit_per_eV_per_atom": 0.13, "dimensions_of_bonding": 3, "is_polar": false, "nearest_neighbours_Å": {"Ni–O": 2.05, "At–O": 2.08, "Pb–O": 2.22}, "neighbours": {"Pb": "6 O at 2.22 Å [PbO₆ octahedron]", "Ni": "6 O at 2.05 Å [NiO₆ octahedron, angles 85 to 93°]", "At": "6 O at 2.08 Å", "O": "1 Ni at 2.05 Å, 1 At at 2.08 Å and 1 Pb at 2.22 Å"}, "shortest_distances_of_other_pairs_Å": {"Pb–Ni": 3.86}, "lowest_mixture_of_other_formulas": [{"formula": "PbNiO3", "space_group": "R3c", "share_of_atoms": 0.417, "formation_energy_eV_per_atom": -1.15, "structure_is_from": "the Materials Project"}, {"formula": "NiAt2O6", "space_group": "P2_1", "share_of_atoms": 0.25, "formation_energy_eV_per_atom": -0.657, "structure_is_by_analogy": true}, {"formula": "PbAt2O6", "space_group": "Pbcn", "share_of_atoms": 0.25, "formation_energy_eV_per_atom": -0.737, "structure_is_by_analogy": true}, {"formula": "O2", "share_of_atoms": 0.083}], "energy_above_that_mixture_meV_per_atom": 93}, "notes_on_the_results": {"notes": ["Through its 6 O, Pb shares corners with 6 Ni and 6 At. Through its 6 O, Ni shares edges with 3 At, and corners with 6 Pb. Through its 6 O, At shares edges with 3 Ni, and corners with 6 Pb.", "The formation energy is relative to fcc Pb, Ni's fitted energy, solid At₂ (a calculated form, as the solid has never been made) and O₂'s fitted energy.", "Occupations of the d shells' natural orbitals, out of 1 for each spin, with U = 2.4 eV on Ni: Ni, majority 1.00, 0.99 × 4 and minority 0.98 × 3, 0.16 × 2.", "The electrons with a U may settle in several states, and this is the lowest that a search found in this cell.", "It has no gap, as the valence and conduction bands overlap, by at least 0.34 eV.", "With spin–orbit coupling it has no gap, as the valence and conduction bands overlap by at least 0.36 eV. Without it there is none, as they overlap by at least 0.34 eV. The two overlaps come from different k-points, so a change in them needn't all be the coupling's.", "The crystal comes out as a metal with its U, which suits insulators: a U favours moments, and an order of charges or orbitals that would open a gap can be missed."]}, "run_times": {"relaxation_and_ground_state": ["r²SCAN+U single point, 21 runs: from 7 s (18 atoms, 32 k-points, spin-polarised, light settings) to 70 s (9 atoms, 81 k-points, spin-polarised) on 4 vCPUs, summing to 11 min.", "r²SCAN+U single point, 8 runs (spin-polarised): from 9 s (18 atoms, 196 k-points, light settings) to 58 s (36 atoms, 96 k-points, light settings) on 16 vCPUs, summing to 5.0 min.", "r²SCAN+U search for the lowest filling of the orbitals, 2 runs (spin-polarised, light settings): 6 s (18 atoms, 12 k-points) and 13 s (9 atoms, 3×3×3 k-mesh) on 4 vCPUs.", "r²SCAN+U relaxation, 7 runs: from 17 s (9 atoms, 7×7×7 k-mesh, 2 steps) to 14 min (18 atoms, 150 k-points, spin-polarised, 17 steps) on 16 vCPUs (Intel Xeon), summing to 29 min.", "r²SCAN+U single point with band energies, 3 runs (18 atoms, 600 k-points, spin-polarised): from 50 s (bands at 34 k-points) to 2.5 min (bands at 144 k-points) on 16 vCPUs, summing to 5.6 min.", "r²SCAN+U single point with density of states (18 atoms, 75 k-points, 600-point k-mesh for the density of states, spin-polarised): 33 s on 16 vCPUs (Intel Xeon).", "r²SCAN+U+SOC single point with density of states (18 atoms, 75 k-points, 600-point k-mesh for the density of states): 5.9 min on 16 vCPUs (Intel Xeon).", "r²SCAN+U+SOC single point with band energies (18 atoms, 75 k-points, bands at 11 k-points): 2.0 min on 16 vCPUs (Intel Xeon).", "Together these used 13 vCPU-hours."]}}